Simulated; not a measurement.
{"material": "amorphous Zr₀.₉Hf₀.₁O₂ on 4H-SiC", "family": "amorphous insulators on GaN and silicon carbide", "design": {"channel": "4H-SiC", "host": "Zr", "guest": "Hf", "share": 0.1, "nitrogen": 0}, "what": "one periodic stack of amorphous Zr₀.₉Hf₀.₁O₂ and 4H-SiC(0001), with two interfaces", "formula": "Hf3Zr28C120H24O74Si120", "method": "Quenched from the melt with the learned potential PET-MAD, and partly relaxed in r²SCAN with the channel's inner planes held. The barriers use this stack's line-up, HSE06 edges for the channel, and dielectric-dependent PBE0 edges for the vibrating glass. The channel is two mirrored halves, whose backs are capped with hydrogen and face each other across a gap.", "check_against_measurements": {"summary": "Barriers for holes were compared with 18 photoemission values from three groups, mostly of simple oxides on GaN. A change of insulator within one group's values was 0.63 eV off, against 1.03 eV for predicting no change, but among the metal oxides alone it was hardly better than predicting no change. Barriers for electrons failed the same check (1.6 eV off, no better than no change), and oxynitrides, the interface's own dipole and the other properties are unchecked.", "properties": {"barrier for holes": {"bar": "missed, with an error in a change of 0.63 eV, where 0.5 was allowed and predicting no change gives 1.03", "least_change_taken_as_resolved": "0.65 eV"}}, "failed": {"barrier for electrons": "an error in a change of 1.63 eV, against a bar of 0.50 and 1.60 for predicting no change"}}, "known_limit": "Against 12 measured cases on GaN and SiC, ten of this method's conduction edges were within about 0.8 eV, as often high as low. MgO's was about 3 eV too low, and that of an oxide of Al and Ti 1.5 eV too high. So a change in the barrier for electrons between insulators was no better than predicting none.", "caveats": ["By our own rule, a cell is partly crystallised if its cations' strongest Bragg peak is over half a perfect crystal's. Glassy ones have 0.15 to 0.4 of it, and some lie between.", "The hybrid's gaps of these glasses can miss those of real films by about 2 eV either way. Silica's is 9.9 eV against a measured 8.9 (Afanas'ev and Stesmans, 2000), and MgO's barriers on GaN are 2.3 eV for holes and 0.1 for electrons, against a measured 1.2 and 2.8 (Supardan and colleagues, 2019)."], "quench_ps": 13.8, "partly_crystallised": false, "strongest_bragg_peak_of_the_cations": 0.319, "barriers_ev": {"electrons": 0.365, "holes": 2.073}, "r2scan_gap_at_one_k_point_ev": 2.362, "largest_force_left_ev_angstrom": 0.046, "structure_from_learned_potential": {"lattice_angstrom": [[9.228, 5.328, 0.0], [-9.228, 5.328, 0.0], [0.0, 0.0, 43.953]], "sites_fractional": [["Si", 0.0069, 0.5062, 0.6224], ["Si", 0.1702, 0.8384, 0.6226], ["Si", 0.0047, 0.0048, 0.6235], ["Si", 0.173, 0.3404, 0.6253], ["Si", 0.3398, 0.6718, 0.6243], ["Si", 0.3415, 0.1726, 0.6244], ["Si", 0.5056, 0.5062, 0.6241], ["Si", 0.6722, 0.8404, 0.6218], ["Si", 0.502, 0.0011, 0.6242], ["Si", 0.6762, 0.3434, 0.6232], ["Si", 0.8403, 0.6732, 0.6227], ["Si", 0.8436, 0.1723, 0.6248], ["C", 0.1738, 0.6723, 0.6093], ["C", 0.338, 0.0052, 0.6093], ["C", 0.1726, 0.1728, 0.6105], ["C", 0.3384, 0.5044, 0.6101], ["C", 0.5034, 0.8368, 0.6088], ["C", 0.5065, 0.34, 0.6096], ["C", 0.6711, 0.6704, 0.6091], ["C", 0.8396, 0.0057, 0.6088], ["C", 0.6722, 0.1711, 0.6114], ["C", 0.8403, 0.5069, 0.6083], ["C", 0.0039, 0.8388, 0.6085], ["C", 0.0072, 0.3389, 0.6094], ["Si", 0.1682, 0.6676, 0.5663], ["Si", 0.3342, 0.001, 0.5664], ["Si", 0.1676, 0.1679, 0.5669], ["Si", 0.3339, 0.5005, 0.5667], ["Si", 0.5, 0.8337, 0.5662], ["Si", 0.5009, 0.3345, 0.5665], ["Si", 0.6671, 0.6667, 0.5662], ["Si", 0.8345, 0.0012, 0.5661], ["Si", 0.6676, 0.1673, 0.5671], ["Si", 0.8343, 0.5011, 0.5659], ["Si", 0.0003, 0.8343, 0.566], ["Si", 0.0014, 0.3339, 0.5665], ["C", 0.1667, 0.5, 0.552], ["C", 0.3333, 0.8333, 0.552], ["C", 0.1667, 1.0, 0.552], ["C", 0.3333, 0.3333, 0.552], ["C", 0.5, 0.6667, 0.552], ["C", 0.5, 0.1667, 0.552], ["C", 0.6667, 0.5, 0.552], ["C", 0.8333, 0.8333, 0.552], ["C", 0.6667, 1.0, 0.552], ["C", 0.8333, 0.3333, 0.552], ["C", 0.0, 0.6667, 0.552], ["C", 0.0, 0.1667, 0.552], ["Si", 0.1667, 0.5, 0.5089], ["Si", 0.3333, 0.8333, 0.5089], ["Si", 0.1667, 1.0, 0.5089], ["Si", 0.3333, 0.3333, 0.5089], ["Si", 0.5, 0.6667, 0.5089], ["Si", 0.5, 0.1667, 0.5089], ["Si", 0.6667, 0.5, 0.5089], ["Si", 0.8333, 0.8333, 0.5089], ["Si", 0.6667, 1.0, 0.5089], ["Si", 0.8333, 0.3333, 0.5089], ["Si", 0.0, 0.6667, 0.5089], ["Si", 0.0, 0.1667, 0.5089], ["C", 0.1667, 0.6667, 0.4946], ["C", 0.3333, 0.0, 0.4946], ["C", 0.1667, 0.1667, 0.4946], ["C", 0.3333, 0.5, 0.4946], ["C", 0.5, 0.8333, 0.4946], ["C", 0.5, 0.3333, 0.4946], ["C", 0.6667, 0.6667, 0.4946], ["C", 0.8333, 0.0, 0.4946], ["C", 0.6667, 0.1667, 0.4946], ["C", 0.8333, 0.5, 0.4946], ["C", 0.0, 0.8333, 0.4946], ["C", 0.0, 0.3333, 0.4946], ["Si", 0.1667, 0.6667, 0.4516], ["Si", 0.3333, 0.0, 0.4516], ["Si", 0.1667, 0.1667, 0.4516], ["Si", 0.3333, 0.5, 0.4516], ["Si", 0.5, 0.8333, 0.4516], ["Si", 0.5, 0.3333, 0.4516], ["Si", 0.6667, 0.6667, 0.4516], ["Si", 0.8333, 0.0, 0.4516], ["Si", 0.6667, 0.1667, 0.4516], ["Si", 0.8333, 0.5, 0.4516], ["Si", 0.0, 0.8333, 0.4516], ["Si", 0.0, 0.3333, 0.4516], ["C", 1.0, 0.5, 0.4374], ["C", 0.1667, 0.8333, 0.4374], ["C", 0.0, 0.0, 0.4374], ["C", 0.1667, 0.3333, 0.4374], ["C", 0.3333, 0.6667, 0.4374], ["C", 0.3333, 0.1667, 0.4374], ["C", 0.5, 0.5, 0.4374], ["C", 0.6667, 0.8333, 0.4374], ["C", 0.5, 1.0, 0.4374], ["C", 0.6667, 0.3333, 0.4374], ["C", 0.8333, 0.6667, 0.4374], ["C", 0.8333, 0.1667, 0.4374], ["Si", 1.0, 0.5, 0.3943], ["Si", 0.1667, 0.8333, 0.3943], ["Si", 0.0, 0.0, 0.3943], ["Si", 0.1667, 0.3333, 0.3943], ["Si", 0.3333, 0.6667, 0.3943], ["Si", 0.3333, 0.1667, 0.3943], ["Si", 0.5, 0.5, 0.3943], ["Si", 0.6667, 0.8333, 0.3943], ["Si", 0.5, 1.0, 0.3943], ["Si", 0.6667, 0.3333, 0.3943], ["Si", 0.8333, 0.6667, 0.3943], ["Si", 0.8333, 0.1667, 0.3943], ["C", 0.1667, 0.6667, 0.38], ["C", 0.3333, 0.0, 0.38], ["C", 0.1667, 0.1667, 0.38], ["C", 0.3333, 0.5, 0.38], ["C", 0.5, 0.8333, 0.38], ["C", 0.5, 0.3333, 0.38], ["C", 0.6667, 0.6667, 0.38], ["C", 0.8333, 0.0, 0.38], ["C", 0.6667, 0.1667, 0.38], ["C", 0.8333, 0.5, 0.38], ["C", 0.0, 0.8333, 0.38], ["C", 0.0, 0.3333, 0.38], ["H", 0.1667, 0.6667, 0.3557], ["H", 0.3333, 0.0, 0.3557], ["H", 0.1667, 0.1667, 0.3557], ["H", 0.3333, 0.5, 0.3557], ["H", 0.5, 0.8333, 0.3557], ["H", 0.5, 0.3333, 0.3557], ["H", 0.6667, 0.6667, 0.3557], ["H", 0.8333, 0.0, 0.3557], ["H", 0.6667, 0.1667, 0.3557], ["H", 0.8333, 0.5, 0.3557], ["H", 0.0, 0.8333, 0.3557], ["H", 0.0, 0.3333, 0.3557], ["Si", 0.9928, 0.4995, 0.9983], ["Si", 0.1661, 0.8359, 0.9996], ["Si", 0.9919, 0.9985, 0.0008], ["Si", 0.1581, 0.3303, 0.0006], ["Si", 0.3322, 0.67, 1.0], ["Si", 0.3272, 0.1644, 0.0005], ["Si", 0.4896, 0.4961, 0.9982], ["Si", 0.6623, 0.8342, 0.9989], ["Si", 0.4974, 0.0003, 0.9985], ["Si", 0.6596, 0.3357, 0.9986], ["Si", 0.831, 0.6686, 0.999], ["Si", 0.8302, 0.1681, 0.9996], ["C", 0.1628, 0.6665, 0.0129], ["C", 0.3319, 0.0002, 0.0141], ["C", 0.1606, 0.1648, 0.0143], ["C", 0.3275, 0.4998, 0.0138], ["C", 0.4975, 0.8348, 0.0142], ["C", 0.4944, 0.3334, 0.0139], ["C", 0.661, 0.6648, 0.0122], ["C", 0.8275, 0.9998, 0.0145], ["C", 0.6629, 0.1693, 0.0127], ["C", 0.8278, 0.5006, 0.0134], ["C", 0.9973, 0.8336, 0.0141], ["C", 0.995, 0.3349, 0.0143], ["Si", 0.1659, 0.6664, 0.0567], ["Si", 0.3334, 0.9999, 0.0571], ["Si", 0.1656, 0.1663, 0.0573], ["Si", 0.3327, 0.5002, 0.057], ["Si", 0.4997, 0.8338, 0.0571], ["Si", 0.4995, 0.3337, 0.057], ["Si", 0.6655, 0.6661, 0.0563], ["Si", 0.8321, 0.9999, 0.0573], ["Si", 0.6659, 0.1673, 0.0565], ["Si", 0.8322, 0.4999, 0.0568], ["Si", 0.9995, 0.8332, 0.0571], ["Si", 0.9991, 0.3339, 0.0571], ["C", 0.1667, 0.5, 0.0715], ["C", 0.3333, 0.8333, 0.0715], ["C", 0.1667, 1.0, 0.0715], ["C", 0.3333, 0.3333, 0.0715], ["C", 0.5, 0.6667, 0.0715], ["C", 0.5, 0.1667, 0.0715], ["C", 0.6667, 0.5, 0.0715], ["C", 0.8333, 0.8333, 0.0715], ["C", 0.6667, 1.0, 0.0715], ["C", 0.8333, 0.3333, 0.0715], ["C", 0.0, 0.6667, 0.0715], ["C", 0.0, 0.1667, 0.0715], ["Si", 0.1667, 0.5, 0.1146], ["Si", 0.3333, 0.8333, 0.1146], ["Si", 0.1667, 1.0, 0.1146], ["Si", 0.3333, 0.3333, 0.1146], ["Si", 0.5, 0.6667, 0.1146], ["Si", 0.5, 0.1667, 0.1146], ["Si", 0.6667, 0.5, 0.1146], ["Si", 0.8333, 0.8333, 0.1146], ["Si", 0.6667, 1.0, 0.1146], ["Si", 0.8333, 0.3333, 0.1146], ["Si", 0.0, 0.6667, 0.1146], ["Si", 0.0, 0.1667, 0.1146], ["C", 0.1667, 0.6667, 0.1289], ["C", 0.3333, 0.0, 0.1289], ["C", 0.1667, 0.1667, 0.1289], ["C", 0.3333, 0.5, 0.1289], ["C", 0.5, 0.8333, 0.1289], ["C", 0.5, 0.3333, 0.1289], ["C", 0.6667, 0.6667, 0.1289], ["C", 0.8333, 0.0, 0.1289], ["C", 0.6667, 0.1667, 0.1289], ["C", 0.8333, 0.5, 0.1289], ["C", 0.0, 0.8333, 0.1289], ["C", 0.0, 0.3333, 0.1289], ["Si", 0.1667, 0.6667, 0.1719], ["Si", 0.3333, 0.0, 0.1719], ["Si", 0.1667, 0.1667, 0.1719], ["Si", 0.3333, 0.5, 0.1719], ["Si", 0.5, 0.8333, 0.1719], ["Si", 0.5, 0.3333, 0.1719], ["Si", 0.6667, 0.6667, 0.1719], ["Si", 0.8333, 0.0, 0.1719], ["Si", 0.6667, 0.1667, 0.1719], ["Si", 0.8333, 0.5, 0.1719], ["Si", 0.0, 0.8333, 0.1719], ["Si", 0.0, 0.3333, 0.1719], ["C", 1.0, 0.5, 0.1861], ["C", 0.1667, 0.8333, 0.1861], ["C", 0.0, 0.0, 0.1861], ["C", 0.1667, 0.3333, 0.1861], ["C", 0.3333, 0.6667, 0.1861], ["C", 0.3333, 0.1667, 0.1861], ["C", 0.5, 0.5, 0.1861], ["C", 0.6667, 0.8333, 0.1861], ["C", 0.5, 1.0, 0.1861], ["C", 0.6667, 0.3333, 0.1861], ["C", 0.8333, 0.6667, 0.1861], ["C", 0.8333, 0.1667, 0.1861], ["Si", 1.0, 0.5, 0.2291], ["Si", 0.1667, 0.8333, 0.2291], ["Si", 0.0, 0.0, 0.2291], ["Si", 0.1667, 0.3333, 0.2291], ["Si", 0.3333, 0.6667, 0.2291], ["Si", 0.3333, 0.1667, 0.2291], ["Si", 0.5, 0.5, 0.2291], ["Si", 0.6667, 0.8333, 0.2291], ["Si", 0.5, 1.0, 0.2291], ["Si", 0.6667, 0.3333, 0.2291], ["Si", 0.8333, 0.6667, 0.2291], ["Si", 0.8333, 0.1667, 0.2291], ["C", 0.1667, 0.6667, 0.2435], ["C", 0.3333, 0.0, 0.2435], ["C", 0.1667, 0.1667, 0.2435], ["C", 0.3333, 0.5, 0.2435], ["C", 0.5, 0.8333, 0.2435], ["C", 0.5, 0.3333, 0.2435], ["C", 0.6667, 0.6667, 0.2435], ["C", 0.8333, 0.0, 0.2435], ["C", 0.6667, 0.1667, 0.2435], ["C", 0.8333, 0.5, 0.2435], ["C", 0.0, 0.8333, 0.2435], ["C", 0.0, 0.3333, 0.2435], ["H", 0.1667, 0.6667, 0.2678], ["H", 0.3333, 0.0, 0.2678], ["H", 0.1667, 0.1667, 0.2678], ["H", 0.3333, 0.5, 0.2678], ["H", 0.5, 0.8333, 0.2678], ["H", 0.5, 0.3333, 0.2678], ["H", 0.6667, 0.6667, 0.2678], ["H", 0.8333, 0.0, 0.2678], ["H", 0.6667, 0.1667, 0.2678], ["H", 0.8333, 0.5, 0.2678], ["H", 0.0, 0.8333, 0.2678], ["H", 0.0, 0.3333, 0.2678], ["O", 0.976, 0.988, 0.9632], ["O", 0.1164, 0.1844, 0.7869], ["Zr", 0.1822, 0.1902, 0.8806], ["O", 0.9033, 0.4048, 0.7241], ["O", 0.3538, 0.5847, 0.8447], ["O", 0.6741, 0.7419, 0.8664], ["Zr", 0.2602, 0.2233, 0.7524], ["O", 0.8393, 0.1673, 0.9628], ["Zr", 0.021, 0.8459, 0.9357], ["O", 0.8578, 0.8372, 0.7118], ["O", 0.5096, 0.5139, 0.6627], ["O", 0.0241, 0.2374, 0.8991], ["O", 0.9383, 0.3316, 0.7786], ["Zr", 0.4147, 0.8479, 0.6966], ["O", 0.7847, 0.434, 0.8374], ["O", 0.2413, 0.6266, 0.7187], ["O", 0.3454, 0.6687, 0.662], ["O", 0.711, 0.9864, 0.9091], ["O", 0.083, 0.5492, 0.8457], ["O", 0.3775, 0.3377, 0.8554], ["O", 0.9758, 0.4969, 0.9613], ["O", 0.0405, 0.0067, 0.9063], ["O", 0.6488, 0.3491, 0.9603], ["Zr", 0.6026, 0.3427, 0.8105], ["Zr", 0.7298, 0.2004, 0.7431], ["O", 0.5943, 0.2301, 0.7146], ["O", 0.2745, 0.9152, 0.7135], ["O", 0.5442, 0.7863, 0.8067], ["O", 0.9647, 0.6825, 0.9079], ["O", 0.8839, 0.9694, 0.8138], ["Zr", 0.9589, 0.358, 0.8724], ["O", 0.0013, 0.699, 0.7183], ["O", 0.1104, 0.2702, 0.8416], ["Zr", 0.2659, 0.4905, 0.9359], ["O", 0.7315, 0.0537, 0.7778], ["O", 0.4988, 0.991, 0.9613], ["O", 0.5115, 0.161, 0.8367], ["O", 0.011, 0.0076, 0.6612], ["O", 0.1606, 0.8409, 0.6593], ["Hf", 0.6832, 0.7082, 0.6881], ["O", 0.0028, 0.511, 0.6593], ["O", 0.6236, 0.4736, 0.906], ["O", 0.2596, 0.5049, 0.7843], ["O", 0.1448, 0.5222, 0.9039], ["Zr", 0.9468, 0.5925, 0.8178], ["Zr", 0.0937, 0.476, 0.7518], ["O", 0.1385, 0.0865, 0.7162], ["Zr", 0.3682, 0.0269, 0.8633], ["O", 0.5754, 0.972, 0.7252], ["O", 0.6763, 0.8416, 0.6585], ["O", 0.8226, 0.3553, 0.9015], ["O", 0.6344, 0.2495, 0.7762], ["O", 0.6916, 0.3729, 0.6605], ["Hf", 0.3182, 0.5071, 0.697], ["O", 0.1468, 0.3257, 0.9633], ["O", 0.0135, 0.835, 0.7699], ["O", 0.8458, 0.6783, 0.9612], ["O", 0.3632, 0.1867, 0.6612], ["Zr", 0.5208, 0.5407, 0.8774], ["O", 0.3436, 0.675, 0.9618], ["O", 0.4341, 0.6576, 0.9044], ["O", 0.6593, 0.8403, 0.9617], ["O", 0.3549, 0.1464, 0.8984], ["O", 0.1167, 0.6506, 0.7814], ["Zr", 0.7124, 0.75, 0.8237], ["O", 0.292, 0.8228, 0.8388], ["Zr", 0.2792, 0.6793, 0.8763], ["O", 0.8656, 0.1283, 0.7242], ["O", 0.1681, 0.846, 0.9623], ["Zr", 0.3233, 0.7004, 0.8071], ["Zr", 0.3047, 0.3885, 0.8182], ["O", 0.1502, 0.3476, 0.7254], ["Zr", 0.8735, 0.5134, 0.6907], ["O", 0.4873, 0.9778, 0.6609], ["Hf", 0.0716, 0.9751, 0.8071], ["Zr", 0.9119, 0.1723, 0.8075], ["Zr", 0.8277, 0.6789, 0.7499], ["Zr", 0.5156, 0.3231, 0.6912], ["O", 0.3941, 0.3763, 0.7184], ["O", 0.8726, 0.1763, 0.661], ["O", 0.4598, 0.4755, 0.9607], ["Zr", 0.5283, 0.8668, 0.9312], ["O", 0.7973, 0.5387, 0.7824], ["O", 0.5784, 0.5334, 0.8262], ["O", 0.3272, 0.1652, 0.9634], ["O", 0.182, 0.3518, 0.6635], ["O", 0.3863, 0.8317, 0.7692], ["Zr", 0.0697, 0.8941, 0.6932], ["Zr", 0.0037, 0.1681, 0.6942], ["O", 0.9319, 0.7672, 0.827], ["O", 0.2582, 0.043, 0.7738], ["Zr", 0.8975, 0.0813, 0.9298], ["O", 0.5125, 0.6979, 0.7116], ["O", 0.8316, 0.2043, 0.8434], ["Zr", 0.4591, 0.3055, 0.933], ["O", 0.8444, 0.6798, 0.6606], ["O", 0.7035, 0.7473, 0.7683], ["O", 0.4099, 0.332, 0.7864], ["Zr", 0.8318, 0.4986, 0.9304], ["O", 0.702, 0.5391, 0.7112], ["Zr", 0.5991, 0.8624, 0.7618], ["O", 0.3873, 0.882, 0.8951], ["O", 0.3253, 0.3703, 0.9089], ["O", 0.1914, 0.042, 0.8457], ["Zr", 0.2101, 0.8506, 0.7557]]}, "structure_after_r2scan": {"lattice_angstrom": [[9.228, 5.328, 0.0], [-9.228, 5.328, 0.0], [0.0, 0.0, 43.953]], "sites_fractional": [["Si", 0.0068, 0.5028, 0.6225], ["Si", 0.1703, 0.8352, 0.6227], ["Si", 0.0037, 0.001, 0.6235], ["Si", 0.172, 0.3367, 0.6251], ["Si", 0.3392, 0.6681, 0.6244], ["Si", 0.3403, 0.1686, 0.6245], ["Si", 0.5043, 0.5019, 0.6244], ["Si", 0.6714, 0.8371, 0.6226], ["Si", 0.5017, 0.9987, 0.624], ["Si", 0.6753, 0.3389, 0.6234], ["Si", 0.8406, 0.6699, 0.623], ["Si", 0.8428, 0.1692, 0.6248], ["C", 0.1734, 0.6693, 0.6094], ["C", 0.3375, 0.0022, 0.6093], ["C", 0.1716, 0.1693, 0.6107], ["C", 0.3379, 0.5012, 0.6103], ["C", 0.5033, 0.834, 0.6092], ["C", 0.5059, 0.3365, 0.6099], ["C", 0.6708, 0.6676, 0.6098], ["C", 0.8383, 0.0022, 0.6091], ["C", 0.6718, 0.1682, 0.6113], ["C", 0.8396, 0.5034, 0.6087], ["C", 0.0038, 0.8358, 0.6088], ["C", 0.0064, 0.3359, 0.6094], ["Si", 0.1682, 0.6671, 0.5663], ["Si", 0.334, 0.0005, 0.5664], ["Si", 0.1674, 0.1672, 0.5669], ["Si", 0.3339, 0.5, 0.5667], ["Si", 0.5, 0.8332, 0.5663], ["Si", 0.5009, 0.334, 0.5666], ["Si", 0.6671, 0.6663, 0.5664], ["Si", 0.8342, 0.0005, 0.5663], ["Si", 0.6675, 0.1667, 0.567], ["Si", 0.8342, 0.5006, 0.566], ["Si", 0.0003, 0.8338, 0.566], ["Si", 0.0013, 0.3335, 0.5665], ["C", 0.1667, 0.5, 0.552], ["C", 0.3333, 0.8333, 0.552], ["C", 0.1667, 1.0, 0.552], ["C", 0.3333, 0.3333, 0.552], ["C", 0.5, 0.6667, 0.552], ["C", 0.5, 0.1667, 0.552], ["C", 0.6667, 0.5, 0.552], ["C", 0.8333, 0.8333, 0.552], ["C", 0.6667, 1.0, 0.552], ["C", 0.8333, 0.3333, 0.552], ["C", 0.0, 0.6667, 0.552], ["C", 0.0, 0.1667, 0.552], ["Si", 0.1667, 0.5, 0.5089], ["Si", 0.3333, 0.8333, 0.5089], ["Si", 0.1667, 1.0, 0.5089], ["Si", 0.3333, 0.3333, 0.5089], ["Si", 0.5, 0.6667, 0.5089], ["Si", 0.5, 0.1667, 0.5089], ["Si", 0.6667, 0.5, 0.5089], ["Si", 0.8333, 0.8333, 0.5089], ["Si", 0.6667, 1.0, 0.5089], ["Si", 0.8333, 0.3333, 0.5089], ["Si", 0.0, 0.6667, 0.5089], ["Si", 0.0, 0.1667, 0.5089], ["C", 0.1667, 0.6667, 0.4946], ["C", 0.3333, 0.0, 0.4946], ["C", 0.1667, 0.1667, 0.4946], ["C", 0.3333, 0.5, 0.4946], ["C", 0.5, 0.8333, 0.4946], ["C", 0.5, 0.3333, 0.4946], ["C", 0.6667, 0.6667, 0.4946], ["C", 0.8333, 0.0, 0.4946], ["C", 0.6667, 0.1667, 0.4946], ["C", 0.8333, 0.5, 0.4946], ["C", 0.0, 0.8333, 0.4946], ["C", 0.0, 0.3333, 0.4946], ["Si", 0.1667, 0.6667, 0.4516], ["Si", 0.3333, 0.0, 0.4516], ["Si", 0.1667, 0.1667, 0.4516], ["Si", 0.3333, 0.5, 0.4516], ["Si", 0.5, 0.8333, 0.4516], ["Si", 0.5, 0.3333, 0.4516], ["Si", 0.6667, 0.6667, 0.4516], ["Si", 0.8333, 0.0, 0.4516], ["Si", 0.6667, 0.1667, 0.4516], ["Si", 0.8333, 0.5, 0.4516], ["Si", 0.0, 0.8333, 0.4516], ["Si", 0.0, 0.3333, 0.4516], ["C", 1.0, 0.5, 0.4374], ["C", 0.1667, 0.8333, 0.4374], ["C", 0.0, 0.0, 0.4374], ["C", 0.1667, 0.3333, 0.4374], ["C", 0.3333, 0.6667, 0.4374], ["C", 0.3333, 0.1667, 0.4374], ["C", 0.5, 0.5, 0.4374], ["C", 0.6667, 0.8333, 0.4374], ["C", 0.5, 1.0, 0.4374], ["C", 0.6667, 0.3333, 0.4374], ["C", 0.8333, 0.6667, 0.4374], ["C", 0.8333, 0.1667, 0.4374], ["Si", 1.0, 0.5, 0.3943], ["Si", 0.1667, 0.8333, 0.3943], ["Si", 0.0, 0.0, 0.3943], ["Si", 0.1667, 0.3333, 0.3943], ["Si", 0.3333, 0.6667, 0.3943], ["Si", 0.3333, 0.1667, 0.3943], ["Si", 0.5, 0.5, 0.3943], ["Si", 0.6667, 0.8333, 0.3943], ["Si", 0.5, 1.0, 0.3943], ["Si", 0.6667, 0.3333, 0.3943], ["Si", 0.8333, 0.6667, 0.3943], ["Si", 0.8333, 0.1667, 0.3943], ["C", 0.1667, 0.6667, 0.38], ["C", 0.3333, 0.0, 0.38], ["C", 0.1667, 0.1667, 0.38], ["C", 0.3333, 0.5, 0.38], ["C", 0.5, 0.8333, 0.38], ["C", 0.5, 0.3333, 0.38], ["C", 0.6667, 0.6667, 0.38], ["C", 0.8333, 0.0, 0.38], ["C", 0.6667, 0.1667, 0.38], ["C", 0.8333, 0.5, 0.38], ["C", 0.0, 0.8333, 0.38], ["C", 0.0, 0.3333, 0.38], ["H", 0.1667, 0.6667, 0.3557], ["H", 0.3333, 0.0, 0.3557], ["H", 0.1667, 0.1667, 0.3557], ["H", 0.3333, 0.5, 0.3557], ["H", 0.5, 0.8333, 0.3557], ["H", 0.5, 0.3333, 0.3557], ["H", 0.6667, 0.6667, 0.3557], ["H", 0.8333, 0.0, 0.3557], ["H", 0.6667, 0.1667, 0.3557], ["H", 0.8333, 0.5, 0.3557], ["H", 0.0, 0.8333, 0.3557], ["H", 0.0, 0.3333, 0.3557], ["Si", 0.9916, 0.4961, 0.9988], ["Si", 0.1646, 0.8329, 1.0], ["Si", 0.9909, 0.9955, 0.0009], ["Si", 0.1574, 0.3279, 0.001], ["Si", 0.3303, 0.6656, 0.0001], ["Si", 0.3266, 0.1615, 0.0009], ["Si", 0.4883, 0.4923, 0.9983], ["Si", 0.6609, 0.8306, 0.9991], ["Si", 0.4958, 0.9963, 0.9988], ["Si", 0.6587, 0.3321, 0.9989], ["Si", 0.8297, 0.6652, 0.9992], ["Si", 0.8297, 0.1649, 0.9999], ["C", 0.1618, 0.6637, 0.013], ["C", 0.3309, 0.9973, 0.0143], ["C", 0.1599, 0.1623, 0.0143], ["C", 0.327, 0.497, 0.014], ["C", 0.496, 0.8311, 0.0143], ["C", 0.4938, 0.3306, 0.0141], ["C", 0.66, 0.6618, 0.0122], ["C", 0.8267, 0.997, 0.0146], ["C", 0.662, 0.166, 0.0127], ["C", 0.8268, 0.4977, 0.0136], ["C", 0.996, 0.831, 0.0142], ["C", 0.9941, 0.332, 0.0145], ["Si", 0.1658, 0.6659, 0.0567], ["Si", 0.3333, 0.9993, 0.0571], ["Si", 0.1653, 0.1657, 0.0573], ["Si", 0.3325, 0.4996, 0.0571], ["Si", 0.4994, 0.8331, 0.0571], ["Si", 0.4994, 0.3333, 0.057], ["Si", 0.6652, 0.6653, 0.0563], ["Si", 0.8319, 0.9993, 0.0573], ["Si", 0.6657, 0.1666, 0.0565], ["Si", 0.832, 0.4994, 0.0568], ["Si", 0.9992, 0.8328, 0.0572], ["Si", 0.9988, 0.3333, 0.0572], ["C", 0.1667, 0.5, 0.0715], ["C", 0.3333, 0.8333, 0.0715], ["C", 0.1667, 1.0, 0.0715], ["C", 0.3333, 0.3333, 0.0715], ["C", 0.5, 0.6667, 0.0715], ["C", 0.5, 0.1667, 0.0715], ["C", 0.6667, 0.5, 0.0715], ["C", 0.8333, 0.8333, 0.0715], ["C", 0.6667, 1.0, 0.0715], ["C", 0.8333, 0.3333, 0.0715], ["C", 0.0, 0.6667, 0.0715], ["C", 0.0, 0.1667, 0.0715], ["Si", 0.1667, 0.5, 0.1146], ["Si", 0.3333, 0.8333, 0.1146], ["Si", 0.1667, 1.0, 0.1146], ["Si", 0.3333, 0.3333, 0.1146], ["Si", 0.5, 0.6667, 0.1146], ["Si", 0.5, 0.1667, 0.1146], ["Si", 0.6667, 0.5, 0.1146], ["Si", 0.8333, 0.8333, 0.1146], ["Si", 0.6667, 1.0, 0.1146], ["Si", 0.8333, 0.3333, 0.1146], ["Si", 0.0, 0.6667, 0.1146], ["Si", 0.0, 0.1667, 0.1146], ["C", 0.1667, 0.6667, 0.1289], ["C", 0.3333, 0.0, 0.1289], ["C", 0.1667, 0.1667, 0.1289], ["C", 0.3333, 0.5, 0.1289], ["C", 0.5, 0.8333, 0.1289], ["C", 0.5, 0.3333, 0.1289], ["C", 0.6667, 0.6667, 0.1289], ["C", 0.8333, 0.0, 0.1289], ["C", 0.6667, 0.1667, 0.1289], ["C", 0.8333, 0.5, 0.1289], ["C", 0.0, 0.8333, 0.1289], ["C", 0.0, 0.3333, 0.1289], ["Si", 0.1667, 0.6667, 0.1719], ["Si", 0.3333, 0.0, 0.1719], ["Si", 0.1667, 0.1667, 0.1719], ["Si", 0.3333, 0.5, 0.1719], ["Si", 0.5, 0.8333, 0.1719], ["Si", 0.5, 0.3333, 0.1719], ["Si", 0.6667, 0.6667, 0.1719], ["Si", 0.8333, 0.0, 0.1719], ["Si", 0.6667, 0.1667, 0.1719], ["Si", 0.8333, 0.5, 0.1719], ["Si", 0.0, 0.8333, 0.1719], ["Si", 0.0, 0.3333, 0.1719], ["C", 1.0, 0.5, 0.1861], ["C", 0.1667, 0.8333, 0.1861], ["C", 0.0, 0.0, 0.1861], ["C", 0.1667, 0.3333, 0.1861], ["C", 0.3333, 0.6667, 0.1861], ["C", 0.3333, 0.1667, 0.1861], ["C", 0.5, 0.5, 0.1861], ["C", 0.6667, 0.8333, 0.1861], ["C", 0.5, 1.0, 0.1861], ["C", 0.6667, 0.3333, 0.1861], ["C", 0.8333, 0.6667, 0.1861], ["C", 0.8333, 0.1667, 0.1861], ["Si", 1.0, 0.5, 0.2291], ["Si", 0.1667, 0.8333, 0.2291], ["Si", 0.0, 0.0, 0.2291], ["Si", 0.1667, 0.3333, 0.2291], ["Si", 0.3333, 0.6667, 0.2291], ["Si", 0.3333, 0.1667, 0.2291], ["Si", 0.5, 0.5, 0.2291], ["Si", 0.6667, 0.8333, 0.2291], ["Si", 0.5, 1.0, 0.2291], ["Si", 0.6667, 0.3333, 0.2291], ["Si", 0.8333, 0.6667, 0.2291], ["Si", 0.8333, 0.1667, 0.2291], ["C", 0.1667, 0.6667, 0.2435], ["C", 0.3333, 0.0, 0.2435], ["C", 0.1667, 0.1667, 0.2435], ["C", 0.3333, 0.5, 0.2435], ["C", 0.5, 0.8333, 0.2435], ["C", 0.5, 0.3333, 0.2435], ["C", 0.6667, 0.6667, 0.2435], ["C", 0.8333, 0.0, 0.2435], ["C", 0.6667, 0.1667, 0.2435], ["C", 0.8333, 0.5, 0.2435], ["C", 0.0, 0.8333, 0.2435], ["C", 0.0, 0.3333, 0.2435], ["H", 0.1667, 0.6667, 0.2678], ["H", 0.3333, 0.0, 0.2678], ["H", 0.1667, 0.1667, 0.2678], ["H", 0.3333, 0.5, 0.2678], ["H", 0.5, 0.8333, 0.2678], ["H", 0.5, 0.3333, 0.2678], ["H", 0.6667, 0.6667, 0.2678], ["H", 0.8333, 0.0, 0.2678], ["H", 0.6667, 0.1667, 0.2678], ["H", 0.8333, 0.5, 0.2678], ["H", 0.0, 0.8333, 0.2678], ["H", 0.0, 0.3333, 0.2678], ["O", 0.9744, 0.9827, 0.9632], ["O", 0.1144, 0.1632, 0.7871], ["Zr", 0.1744, 0.1758, 0.8808], ["O", 0.8938, 0.3909, 0.7246], ["O", 0.3494, 0.5624, 0.8442], ["O", 0.661, 0.7313, 0.8653], ["Zr", 0.2593, 0.2011, 0.7528], ["O", 0.8387, 0.1623, 0.963], ["Zr", 0.0182, 0.8381, 0.9359], ["O", 0.8534, 0.8203, 0.7129], ["O", 0.5068, 0.5052, 0.6633], ["O", 0.0183, 0.2273, 0.8985], ["O", 0.934, 0.3076, 0.7784], ["Zr", 0.4112, 0.8416, 0.6949], ["O", 0.797, 0.4071, 0.8373], ["O", 0.2387, 0.6123, 0.7194], ["O", 0.3459, 0.663, 0.6624], ["O", 0.7039, 0.9799, 0.9098], ["O", 0.0846, 0.5361, 0.8444], ["O", 0.3693, 0.323, 0.8548], ["O", 0.9738, 0.4905, 0.9617], ["O", 0.0332, 0.9967, 0.9064], ["O", 0.6476, 0.344, 0.9607], ["Zr", 0.6034, 0.3213, 0.8117], ["Zr", 0.7206, 0.1774, 0.7429], ["O", 0.5797, 0.2129, 0.7168], ["O", 0.2719, 0.903, 0.7133], ["O", 0.5353, 0.7552, 0.8049], ["O", 0.9641, 0.6734, 0.9086], ["O", 0.8829, 0.9466, 0.8141], ["Zr", 0.9455, 0.3429, 0.8701], ["O", 0.0012, 0.6869, 0.7186], ["O", 0.0986, 0.2453, 0.8412], ["Zr", 0.2635, 0.482, 0.9354], ["O", 0.7256, 0.0239, 0.7763], ["O", 0.4956, 0.9836, 0.9615], ["O", 0.5119, 0.1502, 0.84], ["O", 0.0061, 0.9982, 0.6615], ["O", 0.162, 0.8343, 0.6595], ["Hf", 0.682, 0.6974, 0.6879], ["O", 0.0052, 0.505, 0.6596], ["O", 0.6205, 0.4627, 0.9059], ["O", 0.252, 0.4815, 0.7841], ["O", 0.1403, 0.5095, 0.9031], ["Zr", 0.9457, 0.5755, 0.8164], ["Zr", 0.0862, 0.4527, 0.7513], ["O", 0.1312, 0.0692, 0.7167], ["Zr", 0.3612, 0.0096, 0.8645], ["O", 0.5687, 0.9546, 0.725], ["O", 0.6725, 0.834, 0.6597], ["O", 0.8224, 0.3447, 0.9019], ["O", 0.6331, 0.2197, 0.7786], ["O", 0.6903, 0.3626, 0.661], ["Hf", 0.3173, 0.4958, 0.6972], ["O", 0.1465, 0.3236, 0.9637], ["O", 0.008, 0.8003, 0.7725], ["O", 0.8446, 0.6718, 0.9614], ["O", 0.3589, 0.1781, 0.6615], ["Zr", 0.5173, 0.525, 0.8762], ["O", 0.3401, 0.6655, 0.962], ["O", 0.4303, 0.6455, 0.9046], ["O", 0.6561, 0.8341, 0.962], ["O", 0.3468, 0.1314, 0.899], ["O", 0.1123, 0.626, 0.781], ["Zr", 0.7094, 0.731, 0.8234], ["O", 0.2948, 0.8078, 0.8385], ["Zr", 0.2774, 0.6635, 0.8758], ["O", 0.8643, 0.1182, 0.7234], ["O", 0.1649, 0.8409, 0.9627], ["Zr", 0.3168, 0.6773, 0.807], ["Zr", 0.2864, 0.3593, 0.8175], ["O", 0.1475, 0.3338, 0.7244], ["Zr", 0.873, 0.5015, 0.6905], ["O", 0.4879, 0.9785, 0.661], ["Hf", 0.0687, 0.9507, 0.8076], ["Zr", 0.9006, 0.144, 0.8067], ["Zr", 0.8215, 0.6563, 0.7499], ["Zr", 0.5128, 0.3106, 0.6914], ["O", 0.39, 0.3601, 0.7189], ["O", 0.8699, 0.1729, 0.6612], ["O", 0.4568, 0.4671, 0.9609], ["Zr", 0.5221, 0.8566, 0.9318], ["O", 0.787, 0.5141, 0.7828], ["O", 0.5994, 0.5154, 0.83], ["O", 0.3268, 0.16, 0.9639], ["O", 0.1803, 0.3448, 0.6634], ["O", 0.3804, 0.8132, 0.7695], ["Zr", 0.0642, 0.8813, 0.6928], ["Zr", 0.0019, 0.16, 0.6931], ["O", 0.9311, 0.7467, 0.829], ["O", 0.2496, 0.0179, 0.7735], ["Zr", 0.8923, 0.0749, 0.9298], ["O", 0.5135, 0.682, 0.7133], ["O", 0.8243, 0.1738, 0.8434], ["Zr", 0.4558, 0.296, 0.9332], ["O", 0.8467, 0.6743, 0.6612], ["O", 0.7041, 0.7286, 0.769], ["O", 0.4066, 0.3093, 0.7879], ["Zr", 0.831, 0.49, 0.9307], ["O", 0.699, 0.524, 0.711], ["Zr", 0.5887, 0.8329, 0.7601], ["O", 0.3761, 0.8651, 0.896], ["O", 0.321, 0.3574, 0.9089], ["O", 0.1851, 0.0222, 0.8463], ["Zr", 0.2036, 0.8249, 0.7546]]}, "definitions": "The barrier for holes is the channel's valence edge less the insulator's, and that for electrons is the insulator's conduction edge less the channel's. By our own rule, the glass's valence edge passes over one filled level for every 20 anions, which in oxides usually puts it 0.2 to 0.7 eV under the highest, and with nitrogen can put it further. Its conduction edge passes over up to as many empty levels that are spread over fewer than ten atoms.", "run_times": ["r²SCAN and HSE06 on the channel's crystal (8 atoms): 8 s on 16 vCPUs (Intel Xeon).", "melt, quench and vibrations of the glass with PET-MAD, 6 runs (99 atoms): 2,124 to 2,845 s each on 4 vCPUs (AMD EPYC).", "r²SCAN relaxation of the glass in the DFT code, 6 runs (99 atoms): 138 to 307 s each on 16 vCPUs (AMD EPYC).", "levels of the glass in the DFT code, once with HSE06 and twice with dielectric-dependent PBE0, 6 runs (99 atoms): 221 to 571 s each on 16 vCPUs (AMD EPYC, Intel Xeon).", "melt and quench of the insulator on the channel with PET-MAD, 10 runs (273 atoms): 1,238 to 2,720 s each on 16 vCPUs (AMD EPYC).", "r²SCAN relaxation of the stack in the DFT code, 10 runs (369 atoms): 180 to 491 s each on 16 vCPUs (AMD EPYC)."]}